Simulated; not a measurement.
{"formula": "KLi2SbS4", "space_group": "I-42m", "property": "Mössbauer parameters", "of": {"nucleus": "121Sb"}, "method": {"name": "r²SCAN", "program": "dft", "known_error": "In our tests its isomer shifts missed 16 measured ones by 0.5 mm/s on average, and its quadrupole couplings missed 83 measured ones of various elements, three of them Sb's, by 10% in the median."}, "notes": ["The parameters are for atoms at rest. Velocities are for the γ ray of 37.13 keV. The coupling is eQVzz, for the ground level's tabulated quadrupole moment Q of −543 mb (Stone, IAEA, INDC(NDS)-0833, 2021).", "The isomer shift is against InSb, from the density at the nucleus by a straight line that is fitted to the measured shifts of 16 sites. In our tests that line put InSb itself at +0.47 mm/s, and not at zero. How well it ranks similar crystals hasn't been tested.", "Spin–orbit coupling is left out, which can move the gradients at and beside Sb. In our tests it moved some heavy elements' by next to nothing, and Bi's in Bi₂Se₃ by over half.", "The remaining notes are on the crystal's structure and ground state.", "The gap in r²SCAN is typically 20 to 30% too narrow, by our tests."], "values": {"sites": {"Sb": {"isomer_shift_mm_per_s": 2.67, "quadrupole_coupling_mm_per_s": 0.37, "Vzz_1e21_V_per_m2": -0.84, "asymmetry": 0, "Vzz_axis": "along c"}}}, "structure": {"cell": {"a": 6.725, "c": 8.49}, "sites": [["K", "2a", 0, 0, 0], ["Li", "4d", 0, 0.5, 0.25], ["Sb", "2b", 0, 0, 0.5], ["S", "8i", 0.2011, 0.2011, 0.3405]], "relaxed_in": "r²SCAN", "starting_structure": "a calculated one, made by putting other elements into a structure from the Materials Project or the Crystallography Open Database and relaxing it with the learned potential PET-OMat"}, "ground_state": {"method": "r²SCAN", "program": "dft", "energy_above_hull_meV_per_atom": 0, "magnetic_order": "none"}, "notes_on_the_results": {"notes": ["By Löwdin's projections, Sb's valence shell holds 1.33 s and 2.47 p electrons, of which the p orbital along the axis of Vzz holds 0.83 electrons, and the two across it 0.82 each on average. These counts move charge from anions to cations, so they compare only between sites with like neighbours, and to about 0.03 electron. In our tests an imbalance of under 0.2 electron followed the gradient poorly. In a few test crystals an s electron was worth about −19 mm/s of shift, and a p electron +1."]}, "run_times": {"this_property": ["r²SCAN single point with electric field gradients (8 atoms, 192 k-points): 13 s on 4 vCPUs (Intel Xeon).", "r²SCAN single point (8 atoms, 192 k-points): 6 s on 4 vCPUs (AMD EPYC).", "Together these used 76 vCPU-seconds."]}}